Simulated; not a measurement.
{"title": "A matched pair for the selective deposition of Ru: Ru(tmm)(CO)₃, with EtOH as the inhibitor, on Mo(110) and on SiO₂", "precursor": "Ru(tmm)(CO)₃ [tricarbonyl(trimethylenemethane)ruthenium]", "inhibitor": "EtOH [ethanol]", "co-reactant": "H₂ [hydrogen]", "series": ["Selective deposition: Ru(tmm)(CO)₃ [tricarbonyl(trimethylenemethane)ruthenium], after EtOH [ethanol], on two surfaces. The first is each member in turn, and the second is amorphous SiO₂ with 4.1 OH per nm²", "Selective deposition: each precursor, after EtOH [ethanol], on two surfaces. The first is bare Mo(110), and the second is amorphous SiO₂ with 4.1 OH per nm²", "Selective deposition: Ru(tmm)(CO)₃ [tricarbonyl(trimethylenemethane)ruthenium], after each inhibitor, on two surfaces. The first is bare Mo(110), and the second is amorphous SiO₂ with 4.1 OH per nm²"], "method": "Plane-wave PAW DFT, on periodic slabs. Learned potentials quenched any glass and proposed the poses and paths, and r²SCAN+rVV10 refined the lowest, so it gives the structures, bond lengths and charges. The other functionals' energies are single points on those structures, with hybrids only where the slab has a gap. A lower pose or path may exist, and only a few sorts of first reaction were searched. On a layer those were up to three sorts at what is left of the surface, and one attack on the inhibitor.", "known_errors": "Such calculations failed our test of whether they predict a measured selectivity. A kinetic rule, which we fixed beforehand, turned their energies into a call of growth on one surface, on the other, or with no selectivity. It was right for 22 of 50 published cases (44%), where always saying “no selectivity” is right for 25. Of the 25 selective cases it got 6 and had 3 backwards, and it called 9 of the other 25 selective. Where all the functionals agreed it was right for 19 of 38. On 24 further cases it got 11, as does that same guess. This tests the slabs, the energies and that rule together, and says nothing of any one energy's accuracy. The simpler comparisons of rates that are given here weren't tested themselves, and neither they nor the methods' agreement should be read as a forecast of whether or where a film grows. Each surface is one small, ideal patch, which is taken to stay as it is. A rate is that of the most reactive site that was found, however scarce, so a face with few such sites can seem as reactive as one with many. Steps, grain boundaries, dirt, later reactions, the precursor's decomposition in the gas and the growth of nuclei are left out, so a ratio of first steps' rates isn't a film's selectivity. This method's transition states missed our check against measurements: r²SCAN+rVV10 put 18 of 19, mostly of small molecules on silicon and metals, lower against the gas than experiments do, and was off by 0.38 eV on average (76% of their mean size, or 3.7 decades in a rate at 250 °C), and rev-vdW-DF2 by 0.30 eV (59%). A second check judged r²SCAN+rVV10's mean errors by pass marks that we fixed beforehand. Its measurements are mostly of small molecules, and its desorptions mostly of weakly bound ones, near 200 K. The 55 free-energy barriers to desorption from metals were 22% off, mostly too high, which passes, but is no better than guessing one value for all (rev-vdW-DF2 was 30% off, mostly too low, and misses). Without Au and Ag r²SCAN+rVV10's error is 32%, which would miss. The 31 on bare oxides and graphite were 18% off, which passes (rev-vdW-DF2 was 29% off, and misses). The 20 prefactors of desorption were 1.5 decades off, mostly too high, which only just passes, but is no better than guessing one value for all. The 16 free-energy barriers to a first reaction on metals were 26% off, mostly too low, which misses (rev-vdW-DF2 was 26% off, mostly too low, and misses). The 14 free-energy barriers to a layer's decomposition on metals were 51% off, mostly too high, which misses, and is no better than guessing one value for all (rev-vdW-DF2 was 50% off, and misses). The worst was four times too high, in a perfect layer that left its fragments no free site, and 3 more layers gave no value. The 10 chances that a precursor reacts at a collision were 4.2 decades off, too high in 8, which misses, and is no better than guessing one value for all (rev-vdW-DF2 was 4.0 decades off, too high in 8, and misses). About half of those references are our estimates from the dose that saturates a face, whereas the calculation is for its best site. The 12 chances that H₂ or CH₄ reacts at a collision with a metal were 1.6 decades off, too high in 12, which passes (rev-vdW-DF2 was 1.0 decades off, too high in 10, and passes). The 43 full layers' densities were 27% off, which misses. On metals the outcome was right for 42 of 43 molecules that react on heating, and 18 of 27 that leave whole, which misses. Another 5 of its slowest cases hadn't ended. No rate was checked for a precursor of Mo, Ru or Hf, on a native oxide, or for any precursor on a layer. The SiO₂ slab isn't in its lowest form. The values here count from the slab as it was prepared, unless they say otherwise.", "definitions": "Energies are electronic ones, in eV, with no zero-point term. A binding energy, a top and a reaction energy count from the surface and the molecule apart, and are negative where they lie lower. A reaction's top is its highest saddle, or what stands in for one, and its products may lie higher still. Its barrier is that top above the whole molecule's bound state, as it's given. No barrier was searched between that state and the gas or a path's start, so the desorption barrier is taken as the binding's size. A reaction's values are those of the site where its path was followed, and its product may lie lower at another. A table of the fastest reaction's rates takes each method's own fastest at each temperature. But on a layer each reaction's way in from the gas was followed too, and gives the top where it's the harder step. A layer's loss counts from the intact layer, with any co-reactant apart. It's that of one of the better-held molecules, so a weaker one may go sooner, and the last ones later. A method that has no value for it is given r²SCAN+rVV10's in the fates. Those and the uptakes are a freshly dosed layer's, before any co-reactant. A star marks what is bound to the surface, and ·H a molecule or ligand that has taken up a hydrogen.", "rates": {"about": "Rates are by transition-state theory, from each named method's energies on r²SCAN+rVV10's structures, with a value for each temperature. The spread is the range of the methods' logarithms. rev-vdW-DF2 and optB88-vdW are close kin, so their agreement shows little. Gases are ideal, with their translation, rigid rotation, symmetry number and spin. Calculated vibrations are r²SCAN+rVV10's harmonic ones, of the whole molecule and of the surface's light atoms that it engages. A small imaginary one counts as real, and any under 50 cm⁻¹ is raised to that. Estimated vibrations come from a rule of ours, which turns a gas's rigid motions into soft vibrations and is fitted to calculated ones, so their prefactors are only typical ones. On 919 calculated states, most of them outside that fit, it misses the free energy's thermal part by 12% on average (about 13-fold in a rate at 280 °C), and by far more with bulky ligands, so it's shifted to match a like calculated state where there is one. For a bulky precursor that is bonded or reacting on an insulator's layer, that shift instead comes from fits of ours to how tightly its structure is held, made on about 4,000 calculated states. With each face left out in turn, they miss those states' thermal part by 5% on average (about threefold in a rate at 250 °C). They're less sure in the most crowded states, and at a top that is no saddle. On a conductor's layer the same fits are used, and are less sure, since they were made on insulators. They're corrected there by half of their mean miss on the clean face, for that precursor or else for others. Every site is taken to cover 0.2 nm², to match the calculated one, to ignore its neighbours and to trap each molecule that strikes it while it's empty. Desorption follows from that by detailed balance. “At once” marks a constant over kT/h, about 10¹³ s⁻¹, where this theory fails and no spread is given. A reaction's rate is how fast an unreacted site is converted for good, if that were its only reaction. A product can fall back until its by-product leaves, or until a further step uses it up, which is assumed to take a second. Only the time that a site spends unreacted is counted, so a rate can exceed that step's. A layer's group that leaves as a molecule counts as lost only once it's in the gas. An H atom that splits off an arriving molecule on a metal is assumed not to return. The rate includes the wait for a molecule, so it can't exceed the collisions, and methods that all reach that limit may still differ on the barrier. Tunnelling, other conformers and a weakly bound molecule's free gliding are left out, so the spread isn't the whole error. These are single steps on an ideal face, and not rates of growth.", "celsius": [150, 250, 350], "pressures_Pa": {"precursor": 10, "inhibitor": 100, "co-reactant": 100}}, "surfaces": {"Mo(110)": {"is": "bare Mo(110)", "work_function_eV": {"r²SCAN+rVV10": 4.74}}, "SiO₂": {"is": "amorphous SiO₂ with 4.1 OH per nm²", "note": "This is one patch of 1.5 nm² of one glass, whose sites differ from each other and from other patches'. It has strained small rings, and hollows about 5 Å deep.", "its_form_here": "These are the values of another form of the surface, 0.02 eV below the prepared one in r²SCAN+rVV10, to which it relaxed once a molecule was taken off.", "slab's_band_edges_from_the_vacuum_eV": {"r²SCAN+rVV10": {"highest_filled": -7.92, "lowest_empty": -1.73}, "HSE06-D3(BJ)": {"highest_filled": -8.86, "lowest_empty": -1.55}}}}, "precursor_on_the_clean_surfaces": {"Mo(110)": {"cell": "1.12 nm², 64 atoms before the gas, 3×3 k-points and 540 eV", "doubts": ["Some of these results are doubtful; see the notes after them."], "whole_molecule": {"held_by": "4 bonds between its Ru and the face's Mo, 12 bonds between its C and the face's Mo and 3 bonds between its O and the face's Mo", "shortest_distances_Å": {"its Ru to the face's Mo": 2.58, "its C to the face's Mo": 2.08, "its O to the face's Mo": 2.05}, "its_most_stretched_bond": "Ru–C, by 74%", "bader_charge_of_the_bound_molecule_e": -3.07, "binding_energy_eV": {"r²SCAN+rVV10": -5.73, "rev-vdW-DF2": -5.14, "optB88-vdW": -4.86, "spread": "0.87 eV (15%)"}, "vibrations": "calculated", "desorption": {"log10_prefactor_per_second_at_250_C": 20.3, "log10_rate_constant_per_second": {"r²SCAN+rVV10": [-49.7, -36.3, -27.3], "rev-vdW-DF2": [-42.7, -30.7, -22.5], "optB88-vdW": [-39.4, -27.9, -20.2], "spread": [10.3, 8.4, 7.1]}}}, "fastest_reaction_by_r²SCAN+rVV10_at_250_C": {"equation": "Ru(tmm)(CO)₃ → C₇H₅O₃Ru* + H*, by C–H scission", "sort": "scission of one of its C–H bonds", "lengths_at_its_top_Å": {"C–H, parting": 1.61}, "bader_charge_of_the_gas's_atoms_at_its_end_e": -3.65, "reaction_energy_eV": {"r²SCAN+rVV10": -6.09, "rev-vdW-DF2": -5.43, "optB88-vdW": -5.11, "spread": "0.98 eV (16%)"}, "vibrations": "calculated and estimated", "log10_prefactor_per_second_at_250_C": 13.3}, "other_reactions": [{"equation": "Ru(tmm)(CO)₃ → Ru(tmm)(CO)₂* + CO*", "doubts": ["Some of these results are doubtful; see the notes after them."], "r²SCAN+rVV10": {"reaction_energy_eV": -5.9}, "notes_on_the_results": {"doubts": ["At 250 °C its product mostly falls back.", "Another proposed path, which might be lower, came to nothing in DFT.", "Its reaction energy is that of a lower form of the product, to which no way was calculated."]}}], "notes_on_the_results": {"doubts": ["The bound molecule has a bond far longer than in the gas (Ru–C, by 74%), so it's only loosely called whole. Its binding, and the barriers that count from it, are those of a molecule that has already opened or partly come apart."]}}, "SiO₂": {"cell": "1.45 nm², 101 atoms before the gas, 1×1 k-points and 540 eV", "whole_molecule": {"held_by": "1 hydrogen bond between its O and the face's H", "shortest_distances_Å": {"its O to the face's H": 2.04}, "bader_charge_of_the_bound_molecule_e": 0.04, "binding_energy_eV": {"r²SCAN+rVV10": -0.86, "rev-vdW-DF2": -0.73, "optB88-vdW": -1.06, "HSE06-D3(BJ)": -0.93, "ωB97M-V": -0.89, "spread": "0.33 eV (38%)"}, "vibrations": "calculated", "desorption": {"log10_prefactor_per_second_at_250_C": 17.6, "log10_rate_constant_per_second": {"r²SCAN+rVV10": [8.8, 10.5, 11.6], "rev-vdW-DF2": [10.3, 11.7, 12.7], "optB88-vdW": [6.3, 8.5, 9.9], "HSE06-D3(BJ)": [7.9, 9.8, 11.0], "ωB97M-V": [8.4, 10.2, 11.4], "spread": [4.0, 3.2, 2.8]}}}, "fastest_reaction_by_r²SCAN+rVV10_at_250_C": {"equation": "O–H* + Ru(tmm)(CO)₃ → O–Ru(CO)₃(tmm·H)*", "doubts": ["Some of these results are doubtful; see the notes after them."], "sort": "addition of the face's O–H to its tmm ligand and its Ru", "lengths_at_its_top_Å": {"O–H, parting": 1.51, "H–C, forming": 1.3, "Ru–O, forming": 3.41}, "bader_charge_of_the_gas's_atoms_at_its_end_e": 0.73, "reaction_energy_eV": {"r²SCAN+rVV10": -1.23, "rev-vdW-DF2": -1.05, "optB88-vdW": -1.39, "HSE06-D3(BJ)": -1.19, "ωB97M-V": -1.33, "spread": "0.34 eV (28%)"}, "vibrations": "calculated", "log10_prefactor_per_second_at_250_C": 12.0, "notes_on_the_results": {"doubts": ["By r²SCAN+rVV10 at 250 °C its product mostly falls back, so its rate rests on the assumed further step, and would be higher if that is quicker.", "Its reaction energy is that of a lower form of the product, to which no way was calculated."]}}, "other_reactions": [{"equation": "Ru(tmm)(CO)₃ → Ru(tmm)(CO)₂* + CO", "doubts": ["Some of these results are doubtful; see the notes after them."], "r²SCAN+rVV10": {"reaction_energy_with_the_by_product_in_the_gas_eV": 0.93}, "notes_on_the_results": {"doubts": ["Its saddle is very loose, or another motion's."]}}]}}, "inhibitor_on_the_clean_surfaces": {"Mo(110)": {"cell": "1.12 nm², 64 atoms before the gas, 3×3 k-points and 540 eV", "whole_molecule": {"held_by": "2 bonds between its O and the face's Mo", "shortest_distances_Å": {"its O to the face's Mo": 2.36}, "its_most_stretched_bond": "C–O, by 3%", "bader_charge_of_the_bound_molecule_e": -0.04, "binding_energy_eV": {"r²SCAN+rVV10": -1.08, "rev-vdW-DF2": -0.92, "optB88-vdW": -0.96, "spread": "0.16 eV (15%)"}, "vibrations": "calculated", "desorption": {"log10_prefactor_per_second_at_250_C": 16.7, "log10_rate_constant_per_second": {"r²SCAN+rVV10": [4.9, 7.1, 8.7], "rev-vdW-DF2": [6.8, 8.7, 10.0], "optB88-vdW": [6.4, 8.4, 9.7], "spread": [1.9, 1.6, 1.3]}}}, "fastest_reaction_by_r²SCAN+rVV10_at_250_C": {"equation": "EtOH → OEt* + H*, by O–H scission", "sort": "scission of its O–H bond", "lengths_at_its_top_Å": {"O–H, parting": 1.18}, "bader_charge_of_the_gas's_atoms_at_its_end_e": -1.13, "vibrations": "calculated", "log10_prefactor_per_second_at_250_C": 13.0}, "other_reactions": [{"equation": "EtOH → C₂H₅O* + H*, by C–H scission"}]}, "SiO₂": {"cell": "1.45 nm², 101 atoms before the gas, 1×1 k-points and 540 eV", "whole_molecule": {"held_by": "1 hydrogen bond between its O and the face's H and 1 hydrogen bond between its H and the face's O", "shortest_distances_Å": {"its O to the face's H": 1.59, "its H to the face's O": 1.91}, "bader_charge_of_the_bound_molecule_e": 0.04, "binding_energy_eV": {"r²SCAN+rVV10": -1.0, "rev-vdW-DF2": -0.98, "optB88-vdW": -1.11, "HSE06-D3(BJ)": -1.01, "ωB97M-V": -0.96, "spread": "0.15 eV (15%)"}, "vibrations": "calculated", "desorption": {"log10_prefactor_per_second_at_250_C": 17.0, "log10_rate_constant_per_second": {"r²SCAN+rVV10": [6.3, 8.3, 9.7], "rev-vdW-DF2": [6.5, 8.5, 9.9], "optB88-vdW": [5.0, 7.3, 8.8], "HSE06-D3(BJ)": [6.1, 8.2, 9.6], "ωB97M-V": [6.7, 8.7, 10.0], "spread": [1.7, 1.4, 1.2]}}}, "fastest_reaction_by_r²SCAN+rVV10_at_250_C": {"equation": "OH* + EtOH → OEt* + H₂O", "doubts": ["Some of these results are doubtful; see the notes after them."], "sort": "condensation of its O–H with the face's O–H group", "lengths_at_its_top_Å": {"O–H, parting": 1.16, "Si–O, forming": 1.79, "H–O, forming": 1.18}, "reaction_energy_with_the_by_product_in_the_gas_eV": {"r²SCAN+rVV10": -0.16, "rev-vdW-DF2": -0.16, "optB88-vdW": -0.21, "HSE06-D3(BJ)": -0.16, "ωB97M-V": -0.19, "spread": "0.05 eV (31%)"}, "desorption_barrier_of_the_by_product_eV": "The products lie under 0.1 eV higher apart than where the path ended, which may be a strained state.", "vibrations": "calculated", "log10_prefactor_per_second_at_250_C": 11.5, "notes_on_the_results": {"doubts": ["A stretch of its way has no located saddle, and a higher one may lie there.", "One of its bonds parts where no saddle was located, so its saddle is that of another stage."]}}, "other_reactions": [{"equation": "EtOH → OEt* + H*, by O–H scission, opening one of the face's Si–O bonds", "notes_on_the_results": {"doubts": ["At 250 °C its product mostly falls back.", "A path with a saddle 0.37 eV lower was passed over, for its poorer product or its other stages."]}}]}}, "inhibitor_layers": {"Mo(110)": {"form": "a layer of C₂H₅O from EtOH, held by O–Mo bonds (EtOH → C₂H₅O* + ½ H₂)", "molecules_in_the_cell": 9, "molecules_per_nm2": 5.9, "height_Å": 4.6, "bonds_to_the_face": {"O–Mo": {"for_each_molecule": 2.9, "mean_Å": 2.21}}, "share_of_the_face_hidden_from_above": 0.95, "widest_opening_from_above_Å": 1.1, "widest_opening_with_one_missing_Å": 2.2, "energy_of_adding_the_first_eV": {"r²SCAN+rVV10": -2.02, "rev-vdW-DF2": -1.87, "optB88-vdW": -1.95, "spread": "0.15 eV (7%)"}, "loss_by_heat": {"equation": "C₂H₅O* → C₂H₅* + O*", "doubts": ["Some of these results are doubtful; see the notes after them."], "reaction_energy_eV": {"r²SCAN+rVV10": -0.83, "rev-vdW-DF2": -0.69, "optB88-vdW": -0.66, "spread": "0.17 eV (20%)"}, "vibrations": "calculated and estimated", "log10_rate_of_crossing_its_top_per_molecule_per_second": {"r²SCAN+rVV10": [2.5, 4.6, 6.1], "rev-vdW-DF2": [3.3, 5.2, 6.6], "optB88-vdW": [3.4, 5.3, 6.6], "spread": [0.9, 0.7, 0.5]}, "notes_on_the_results": {"doubts": ["In C₂H₅O* → C₂H₅* + O* nothing was followed to the gas. Its products were reached by no joined path, and may still lie far above their lowest places. So the molecule may decompose nearly as fast as it crosses that top.", "Its reaction energy is that of a lower form of the product, to which no way was calculated.", "The layer is crowded, in that its weakest molecule gains 1.0 eV less than a lone one in r²SCAN+rVV10. Any one molecule's loss can relieve that, so a fast loss may only thin the layer."]}}}, "SiO₂": {"form": "a layer of C₂H₅O from EtOH, held by O–Si bonds, in place of some of the face's OH (EtOH + OH* → C₂H₅O* + H₂O)", "molecules_in_the_cell": 5, "molecules_per_nm2": 3.4, "height_Å": 2.1, "bonds_to_the_face": {"O–Si": {"for_each_molecule": 1.0, "mean_Å": 1.61}}, "hydrogen_bonds": {"the face's O–H to its O": {"for_each_molecule": 0.2, "mean_Å": 2.04}}, "share_of_the_face_hidden_from_above": 0.62, "widest_opening_from_above_Å": 4.2, "widest_opening_with_one_missing_Å": 4.8, "face's_protons_left_in_the_cell": {"O–H": 1}, "energy_of_adding_the_first_eV": {"r²SCAN+rVV10": -0.2, "rev-vdW-DF2": -0.21, "optB88-vdW": -0.29, "HSE06-D3(BJ)": -0.23, "ωB97M-V": -0.24, "spread": "0.09 eV (45%)"}, "loss_by_heat": {"equation": "C₂H₅O* + H* → EtOH", "doubts": ["Some of these results are doubtful; see the notes after them."], "reaction_energy_with_the_by_product_in_the_gas_eV": {"r²SCAN+rVV10": 2.22, "rev-vdW-DF2": 2.04, "optB88-vdW": 2.22, "HSE06-D3(BJ)": 2.13, "ωB97M-V": 2.23, "spread": "0.19 eV (9%)"}, "vibrations": "calculated", "log10_rate_per_molecule_per_second": {"r²SCAN+rVV10": [-8.2, -3.4, -0.4], "rev-vdW-DF2": [-6.0, -1.8, 0.8], "optB88-vdW": [-8.2, -3.4, -0.2], "HSE06-D3(BJ)": [-7.1, -2.7, 0.0], "ωB97M-V": [-8.3, -3.6, -0.7], "spread": [2.3, 1.8, 1.5]}, "notes_on_the_results": {"doubts": ["Another proposed path, which might be lower, came to nothing in DFT.", "The step C₂H₅O* + H* → EtOH uses up a cell's 1 remaining acidic H, so by itself it can take at most 1 of its 5 molecules, and only thins the layer."]}}, "loss_by_H₂": {"equation": "C₂H₅O* + H₂ → EtOH + H*", "doubts": ["Some of these results are doubtful; see the notes after them."], "reaction_energy_with_the_by_product_in_the_gas_eV": {"r²SCAN+rVV10": 1.33, "rev-vdW-DF2": 1.22, "optB88-vdW": 1.37, "HSE06-D3(BJ)": 1.21, "ωB97M-V": 1.31, "spread": "0.16 eV (12%)"}, "vibrations": "calculated", "log10_rate_per_molecule_per_second": {"r²SCAN+rVV10": [-22.4, -17.4, -14.0], "rev-vdW-DF2": [-21.8, -16.9, -13.6], "optB88-vdW": [-22.5, -17.4, -14.0], "HSE06-D3(BJ)": [-22.2, -17.2, -13.8], "ωB97M-V": [-23.6, -18.4, -14.8], "spread": [1.8, 1.5, 1.2]}, "notes_on_the_results": {"doubts": ["One of its bonds parts where no saddle was located, so its saddle is that of another stage."]}}, "notes_on_the_results": {"doubts": ["By r²SCAN+rVV10 this form wouldn't be taken up in 100 s at 100 Pa and then stay for a second, between 100 and 300 °C, so the layer may not form."]}}}, "precursor_on_a_full_layer": {"Mo(110)": {"note": "These take the layer as given, though r²SCAN+rVV10 doesn't show it to stay at 150 or 250 or 350 °C.", "cell": "1.54 nm², with 160 atoms in the slab and its layer, 2×2 k-points and a cutoff of 540 eV", "not_searched": ["The products of scission of its Ru–CO bond didn't keep their bonds as DFT relaxed them."], "whole_molecule": {"held_by": "no bond or hydrogen bond, going by distances", "shortest_distances_Å": {"its C to an inhibitor's H": 2.76}, "height_of_its_Ru_above_the_undisturbed_layer's_highest_heavy_atom_Å": 3.3, "bader_charge_of_the_bound_molecule_e": -0.02, "binding_energy_eV": {"r²SCAN+rVV10": -0.48, "rev-vdW-DF2": -0.36, "optB88-vdW": -0.54, "spread": "0.18 eV (38%)"}, "vibrations": "estimated", "desorption": {"log10_rate_constant_per_second": {"r²SCAN+rVV10": ["at once", "at once", "at once"], "rev-vdW-DF2": ["at once", "at once", "at once"], "optB88-vdW": [12.4, "at once", "at once"]}}}, "fastest_reaction_by_r²SCAN+rVV10_at_250_C": {"equation": "Ru(tmm)(CO)₃ → C₇H₅O₃Ru* + H*, by C–H scission", "doubts": ["Some of these results are doubtful; see the notes after them."], "sort": "scission of one of its C–H bonds", "lengths_at_its_top_Å": {"C–H, parting": 1.58}, "reaction_energy_eV": {"r²SCAN+rVV10": -0.72, "rev-vdW-DF2": -0.23, "optB88-vdW": -0.25, "spread": "0.49 eV (68%)"}, "vibrations": "estimated", "log10_prefactor_per_second_at_250_C": 11.3, "notes_on_the_results": {"doubts": ["By r²SCAN+rVV10 at 250 °C its H could return within a second, so its rate holds only if that H is carried off.", "Its saddle wasn't followed down to the reactants and the products.", "The search moved inhibitors by up to 2.8 Å across the face, and the energies include that. No barrier to those moves was calculated, so the layer may block more than this shows."]}}, "notes_on_the_results": {"doubts": ["The whole precursor binds more strongly once it has entered between the inhibitors, which is listed as a reaction."]}}, "SiO₂": "It wasn't calculated, since this layer isn't shown to stay at any of these temperatures, by any of the methods."}, "precursor_on_a_layer_with_one_molecule_missing": {"SiO₂": "It wasn't calculated, since this layer isn't shown to stay at any of these temperatures, by any of the methods."}, "comparison": {"about": "These are calculated steps on ideal slabs, and no forecast of whether or where a film grows, even where the methods agree. A rule that we built on such steps called 22 of 50 published cases of selective deposition rightly (44%), where always saying “no selectivity” gets 25. What follows comes from the same states as the rates above. The precursor's uptake is how often an empty site gains it for at least a second. Where the bound molecule stays that long, every collision is assumed to count, less any that a calculated saddle before that state turns back. Otherwise it's the collisions times the chance of its likeliest reaction that leaves its central atom there. It has a range where a product can fall back or carry that atom off, or where the whole molecule, if it ignored its neighbours, would fill most sites but leaves within a second, as the further step that uses that state up takes a second or no time. Where r²SCAN+rVV10 has a by-product leave within that second, its calculated exit is the further step, and gives no range. By our own criterion the inhibitor stays where a lone molecule takes the layer's form within 100 s at 100 Pa, and then can't return to the gas within a second. A form that loses an H to a metal, or an acidic one to a bare metallic nitride's N or a metal's adsorbed O (whose hop to the metal is assumed), stays instead unless it's over 0.2 eV uphill in free energy, with that H adsorbed or gone as H₂ at 0.1 Pa, and always where we lack the H's energy. The layer is then taken to be complete, unless heat removes one of its molecules, or takes one over the top of a scission on a metal (other than a β hydrogen's), within a second, which may only thin it, and the precursor then has no rate. Nor has it where a form that wouldn't last crosses such a top, or loses one of two fragments other than H, sooner than it returns to the gas. Otherwise, where no form stays the surface is taken to be clean, though a few molecules may still break there, and where only another form does, whose layer wasn't calculated, the precursor has no rate. A layer is full by our own cut-off on what a further molecule gains, and a missing molecule's site is as it was before the inhibitor came. Further bonds, cross-links and reactions of a molecule's leftover ligands are left out, and only a few sorts of loss were searched. A form that has given off a by-product is assumed not to return, though on a hydroxylated oxide it might, by taking a neighbouring OH's proton.", "the_inhibitor's_fate": {"Mo(110)": {"r²SCAN+rVV10": ["thins or decomposes", "thins or decomposes", "thins or decomposes"], "rev-vdW-DF2": ["thins or decomposes", "thins or decomposes", "thins or decomposes"], "optB88-vdW": ["thins or decomposes", "thins or decomposes", "thins or decomposes"]}, "SiO₂": {"r²SCAN+rVV10": ["reacts too slowly to stay", "reacts too slowly to stay", "reacts too slowly to stay"], "rev-vdW-DF2": ["reacts too slowly to stay", "reacts too slowly to stay", "reacts too slowly to stay"], "optB88-vdW": ["reacts too slowly to stay", "reacts too slowly to stay", "reacts too slowly to stay"], "HSE06-D3(BJ)": ["reacts too slowly to stay", "reacts too slowly to stay", "reacts too slowly to stay"], "ωB97M-V": ["reacts too slowly to stay", "reacts too slowly to stay", "reacts too slowly to stay"]}}, "log10_of_the_precursor's_uptake_on_Mo(110)_over_that_on_SiO₂": {"without the inhibitor": {"r²SCAN+rVV10": [7.6, 8.0, "7.0 to 9.6"], "rev-vdW-DF2": [8.5, "7.9 to 9.6", "7.5 to 11.0"], "optB88-vdW": [4.5, "4.7 to 6.4", "4.8 to 8.3"], "spread": [4.0, 3.3, 2.7]}}, "at_250_C": {"the inhibitor": "By r²SCAN+rVV10, on Mo(110) the inhibitor thins or decomposes, and on SiO₂ it reacts too slowly to stay. On Mo(110) heat breaks up a better-held molecule of the layer in very roughly 10^-5 s (C₂H₅O* → C₂H₅* + O*, -0.8 eV), though its fragments may rejoin. What that leaves can differ from the calculated gap. On SiO₂ the inhibitor would react in about 10^2.5 s, so a longer dose or a slightly lower barrier would leave some of it.", "without the inhibitor": "By r²SCAN+rVV10, on Mo(110) the precursor binds by 5.7 eV and stays, and is assumed to be taken up at every collision, which is an upper limit, as any barrier on its way in is left out. On Mo(110) its bound state already has a bond far longer than in the gas, and so is partly reacted. On SiO₂ the precursor is taken up by reacting (O–H* + Ru(tmm)(CO)₃ → O–Ru(CO)₃(tmm·H)*), at about 10^-4 s⁻¹. Its calculated uptake is at least tenfold faster on Mo(110) by all 3 methods."}}, "run_times": {"about": "Measured hours of all the calculations that this pair draws on, most of which other records share. A card is a GPU.", "programs": ["dft", "dft", "PET-MAD-S 1.6.0", "simple-dftd3 1.7"], "r²SCAN+rVV10": {"core_hours": 1810.78}, "rev-vdW-DF2": {"core_hours": 221.64}, "optB88-vdW": {"core_hours": 248.3}, "HSE06-D3(BJ)": {"core_hours": 1.59, "card_hours": 0.15}, "ωB97M-V": {"core_hours": 5.57, "card_hours": 0.31}, "searches, and other runs": {"core_hours": 778.71, "card_hours": 0.29}}}